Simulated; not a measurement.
{"formula": "K2YUTe4", "space_group": "P2/m", "property": "electric field gradients and quadrupole couplings", "method": {"name": "r²SCAN+rVV10", "program": "dft", "known_error": "In our tests on 74 crystals, none a known magnet or with a U, 83 quadrupole couplings lay typically 10% from the measured ones, but small ones can be far off, and in four salts with nearly degenerate d orbitals Fe's Mössbauer splittings were mostly 1.6 to 3 times too large."}, "notes": ["The gradients are for atoms at rest. Vzz is the tensor's principal value of largest size. A coupling is the size of eQVzz/h, for the isotope's tabulated quadrupole moment Q (Stone, IAEA, INDC(NDS)-0833, 2021). A site's number counts its element's sites in the structure's order.", "Spin–orbit coupling is left out, which can move the gradients at and beside U and Te. In our tests it moved some heavy elements' by next to nothing, and Bi's in Bi₂Se₃ by over half.", "The gradients are those of the magnetic state, whose order, uneven filling of the orbitals or slight distortion can give a site a gradient or an asymmetry that the structure's symmetry forbids. Where it makes a site's atoms differ, the largest is given. An NQR line leaves out the hyperfine field of that order, which would split it.", "The remaining notes are on the crystal's structure and ground state.", "A partly filled 5f shell has several states in r²SCAN, and a calculation can end in one that is up to 0.1 eV per atom above the lowest, with another gap and another ranking of the magnetic orders.", "The ground state's moments on uranium are the spins alone, without the orbital moments that spin–orbit coupling brings. The real moments on uranium, and their order, may be quite different, or they may vanish.", "Spin–orbit coupling, which is left out, splits the 5f bands of uranium, and may change the band gap markedly.", "r²SCAN+rVV10 can choose the wrong magnetic order, or give one to a crystal that really has none."], "caution": "The crystal's structure or ground state is in some doubt; see the notes after the results.", "structure": {"cell": {"a": 7.858, "b": 4.53, "c": 8.511, "beta": 107.86}, "sites": [["K", "1a", 0, 0, 0], ["K", "1e", 0.5, 0.5, 0], ["Y", "1f", 0, 0.5, 0.5], ["U", "1g", 0.5, 0, 0.5], ["Te", "2m", 0.2315, 0, 0.7133], ["Te", "2n", 0.2543, 0.5, 0.2833]], "relaxed_in": "r²SCAN+rVV10", "starting_structure": "a calculated one from the Alexandria database"}, "values": {"sites": {"K1": {"Vzz_1e21_V_per_m2": -0.83, "asymmetry": 0.1, "Vzz_axis": "at 47° to its shortest bond (to Te)", "isotope": "39K", "quadrupole_coupling_size_MHz": 1.2, "highest_NQR_line_MHz": 0.603}, "K2": {"Vzz_1e21_V_per_m2": -0.72, "asymmetry": 0.06, "Vzz_axis": "at 48° to its shortest bond (to Te)", "isotope": "39K", "quadrupole_coupling_size_MHz": 1.05, "highest_NQR_line_MHz": 0.527}, "Y": {"Vzz_1e21_V_per_m2": 0.43, "asymmetry": 0.58}, "U": {"Vzz_1e21_V_per_m2": null}, "Te1": {"Vzz_1e21_V_per_m2": -4.49, "asymmetry": 0.4}, "Te2": {"Vzz_1e21_V_per_m2": 4.52, "asymmetry": 0.27}}}, "ground_state": {"method": "r²SCAN+rVV10", "program": "dft", "energy_above_hull_meV_per_atom": 3, "magnetic_order": "antiferromagnetic"}, "notes_on_the_results": {"notes": ["In 10²¹ V/m², Vzz comes out as −2.45 (asymmetry 0.58) at U. That isn't given as a value, since the f shell may be partly filled, and this calculation can't be relied on for which of its orbitals are filled.", "The remaining notes are on the crystal's structure and ground state.", "In r²SCAN+rVV10, a gap as narrow as this crystal's is often half the real one, or less."]}, "run_times": {"this_property": ["r²SCAN+rVV10 single point with electric field gradients (16 atoms, 72 k-points, spin-polarised): 7.6 min on 16 vCPUs (Intel Xeon)."]}}